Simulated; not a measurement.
{"formula": "Ca5Sn2Bi", "space_group": "I4/mcm", "property": "magnetic ground state among collinear orders", "method": {"name": "r²SCAN", "program": "dft", "known_error": "On insulators without a U in our tests, it told rightly whether a magnet has a net moment or is an antiferromagnet in 124 of 135, missed measured ordered moments by 0.4 μB on average, and gave an order to 9 of 22 that really have none. Its competing phases and elements may have used any of our builds. Put on one zero, their energies agreed within 0.13 meV per atom in nine of ten, but about one magnetic run in fifty ended in another state."}, "notes": ["The moments are spins alone, and a site's is that within a sphere whose radius is about 0.4 of its atom's shortest bond.", "A label such as Ca2 counts that element's sites, in the structure's order.", "The values leave out spin–orbit coupling.", "Without spin–orbit coupling, the gap in r²SCAN of a compound of Pb, Bi or Po can be far wider than the real one, as it is in PbTe and Bi₂Te₃."], "caution": "Some of these results are doubtful; see the notes after them.", "structure": {"cell": {"a": 8.178, "c": 15.223}, "sites": [["Ca", "4c", 0, 0, 0], ["Ca", "16l", 0.1671, 0.6671, 0.1439], ["Sn", "8h", 0.3727, 0.8727, 0], ["Bi", "4a", 0, 0, 0.25]], "relaxed_in": "r²SCAN", "starting_structure": "a calculated one from the Alexandria database"}, "values": {"magnetic_order": "antiferromagnetic", "kind_of_order_is_decided_in_this_method": true, "net_moment_μB_per_formula_unit": 0.0, "site_moments_μB": {"Ca2": [0.04, -0.04], "Sn": [0.01, -0.01, 0.0]}, "list_of_orders": [{"order": "the ground state's order (spins opposed in half of the Ca2–Ca2 pairs at 3.76 Å and none at 4.38 Å)", "energy_meV_per_magnetic_atom": -7.0}, {"order": "spins opposed in half of the Ca2–Ca2 pairs at 3.76 Å and half at 4.38 Å", "energy_meV_per_magnetic_atom": -6.6}, {"order": "spins opposed in none of the Ca2–Ca2 pairs at 3.76 Å and all at 4.38 Å", "energy_meV_per_magnetic_atom": -5.4}, {"order": "spins opposed in all of the Ca2–Ca2 pairs at 3.76 Å and all at 4.38 Å", "energy_meV_per_magnetic_atom": -3.9}, {"order": "parallel spins", "energy_meV_per_magnetic_atom": 0}]}, "ground_state": {"method": "r²SCAN", "program": "dft", "energy_above_hull_meV_per_atom": 0}, "notes_on_the_results": {"notes": ["By their coarse meshes of k-points, the list's energies can be several meV off.", "Spins are opposed in half of the Ca2–Ca2 pairs at 3.76 Å and in none at 3.86 Å. Each spin is spread over several atoms or lies between them. The spin density's absolute value adds up to 0.86 μB per formula unit, and the moments within atomic spheres, without their signs, to 0.18. The state that counts as parallel spins has a net moment of 0.95 μB per formula unit.", "This is the lowest state found from 14 collinear starts. The list's distances and energies, per magnetic atom, are from rougher runs with fewer k-points, on the structure relaxed from parallel spins. With the full k-points, and relaxed only where that promised a gain, this state lies 7.8 meV per magnetic atom below parallel spins. Relaxing this order promised next to no gain, so its structure is the one to which the parallel start relaxed. Most of the moment lies outside the spheres of the atoms that count as magnetic, so these energies aren't couplings between those atoms' spins. The list leaves out the starts that lost their opposed spins, or that were compared only on other k-points. The atoms that count as magnetic here are 4/5 of the Ca.", "The ground state's band edges weren't searched for again with spin–orbit coupling, so its gap with that may be too wide."]}}